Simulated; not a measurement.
{"material": "amorphous SiO₂/largely crystalline HfO₂ with an oxide layer of 75% Ho and 25% Ge", "family": "dipole layers between amorphous silica and largely crystalline hafnia", "design": {"dopant": "Ho", "codopant": "Ge", "share": 25}, "added_cations_1e14_per_cm2": {"Ge": 1.81, "Ho": 5.44}, "method": "Learned potentials made this structure. NEP89 quenched the two films, and PET-MAD relaxed them, and then, with every mass set to 25 u, melted the middle of the stack at 5000 K, held it at 3200 K for 4.5 ps, cooled it to 1400 K in 9 ps and then to 100 K, and relaxed it. r²SCAN in our DFT code at 500 eV (PAW, Γ point, dipole correction) then relaxed it for up to 12 steps, towards 0.12 eV/Å. Atoms tagged 0 stayed where the potentials put them, and those tagged 2 moved as one body. The undoped stacks' and crystalline oxides' values were calculated beforehand in our DFT code, with the same PAW files. A threshold shift is the vacuum step of a blank, which is the same stack with a layer of HfO₂, less this stack's. The learned potential is poor for open 4f shells, so it melted Y in place of Ho, and only the DFT relaxation tells the two apart. There Ho is trivalent, with its 4f electrons held in the core, so their levels are left out of the gap.", "check_against_measurements": "This method missed its check: for six elements, differences between mean shifts were 0.32 V off, where 0.25 was allowed and predicting no change gives 0.44. That supports a large change's direction, and not its size. The other quantities are unchecked. No measured shift was compared for Ge. No measured shift was compared for Ho.", "limits": "There is no silicon channel, gate metal or fixed charge, and the layer was put at the interface by hand. The potentials have no explicit long-range electrostatics. PET-MAD's energies favour large dipoles more than r²SCAN's do, so it probably exaggerates differences between layers. The slab's free faces can set its gap. The melt's height is fixed by an assumed volume for each oxide, which the added thickness mostly repeats.", "note": "This is one small glass. Its step scatters from glass to glass by 0.6 to 1.2 V, depending on the layer, so only the mean of many is a prediction. A state's shares are as our DFT code divides it among the atoms, and another division would give other shares.", "caution": "Some of these results are doubtful; see the notes after them.", "zero_of_the_shifts": "The blank only adds HfO₂ to HfO₂, which should shift nothing, yet its vacuum step lies 0.26 ± 0.05 V from that of the stack with no layer, for an unknown cause. So the zero of these shifts is unsure by about that much, and those from the blank were mostly more negative than the measured ones.", "threshold_shift_of_all_cells_V": {"mean": -0.332, "standard_error": 0.077, "cells": 127, "mean_from_the_stack_with_no_layer": -0.067}, "r2SCAN": {"vacuum_step_hafnia_less_silica_eV": -1.508, "slab_gap_eV": 3.726, "highest_filled_state_shares": {"Si": 0.02, "O": 0.96, "Hf": 0.0, "Ho": 0.02, "Ge": 0.0}, "lowest_empty_state_shares": {"Si": 0.0, "O": 0.41, "Hf": 0.59, "Ho": 0.0, "Ge": 0.0}, "threshold_shift_V": -0.634, "largest_force_left_eV_per_angstrom": 0.092, "dopants": {"Ge": {"effective_coordination_number": 3.96, "oxygen_bond_angstrom": 1.758, "share_of_its_oxygens_on_Si": 0.43, "share_of_its_oxygens_on_Hf": 0.29}, "Ho": {"effective_coordination_number": 5.57, "oxygen_bond_angstrom": 2.283, "share_of_its_oxygens_on_Si": 0.46, "share_of_its_oxygens_on_Hf": 0.58}}, "Si_O_Si_bridges": 42, "oxygens_on_one_Si": 13, "O_O_bonds": 0}, "structure_from_the_learned_potentials": {"cell_angstrom": [10.5, 10.5, 29.0], "elements": "Si Si O O O Si O Si Si O O Si O O Si O O O O O O Si O O Si Si Si Si O O O Si O O O O Si O Si O O O O O Si O O O Si O O Si O Si O O Si O O O Si O Si O O O O O Si O Si O Hf O Hf O O O O O O O O O Hf Hf Hf Hf O O O O O O O Hf Hf Hf O O O O O Hf Hf O O O O Hf O Hf O O O Hf O Hf Hf O Hf O O Hf O O O O Hf Hf Hf O Hf O O O O O Hf O Hf O O O Ho O Ho O O O O Ho O O Ho O Ge Ho O O Ge O Ho O O", "tags": "110100111011100001001011010000100110001000000011011111000101111100111011111111111121212121222112112221222221222212122122121212212121112121111222111111111111111111111", "positions_angstrom": [[8.143, 5.414, 13.037], [5.801, 7.566, 9.445], [6.332, 1.3, 5.109], [2.451, 5.312, 12.675], [5.314, 8.679, 8.317], [4.929, 1.329, 5.963], [4.162, 1.663, 11.536], [8.104, 3.422, 10.476], [2.199, 8.992, 13.267], [9.841, 3.925, 6.836], [4.991, 6.018, 16.708], [7.675, 10.449, 13.075], [9.382, 2.37, 10.684], [1.359, 10.039, 5.356], [8.41, 9.022, 7.303], [3.289, 8.158, 5.536], [5.456, 6.79, 6.332], [8.25, 4.644, 11.576], [3.045, 9.826, 7.549], [9.927, 9.384, 6.874], [4.545, 6.671, 9.946], [8.284, 3.799, 7.298], [1.59, 1.187, 10.532], [5.535, 3.39, 16.187], [10.483, 0.13, 6.001], [10.269, 7.216, 11.961], [7.74, 1.018, 5.883], [6.879, 6.454, 7.027], [4.402, 2.863, 6.043], [0.426, 1.409, 6.871], [1.01, 7.931, 12.782], [3.821, 6.833, 6.315], [3.861, 0.31, 5.273], [5.245, 3.242, 13.149], [6.713, 5.99, 13.394], [8.003, 7.577, 6.698], [0.567, 2.962, 7.262], [3.082, 6.84, 7.793], [0.505, 2.425, 10.384], [7.867, 2.301, 6.87], [8.279, 9.181, 8.895], [9.19, 0.723, 5.13], [6.716, 6.516, 8.646], [3.444, 5.372, 5.689], [4.472, 10.071, 8.322], [1.948, 3.514, 6.688], [6.429, 0.998, 12.831], [3.947, 10.381, 9.814], [2.856, 9.693, 5.918], [1.093, 3.502, 11.428], [6.671, 2.691, 10.809], [3.531, 5.823, 8.984], [6.685, 8.191, 10.648], [5.672, 2.204, 12.032], [8.104, 3.951, 8.89], [0.556, 2.949, 8.88], [3.469, 4.04, 6.638], [0.362, 5.984, 11.15], [7.447, 10.14, 6.665], [9.257, 6.678, 13.105], [4.378, 4.469, 16.735], [2.678, 10.003, 12.112], [1.621, 5.009, 11.323], [2.969, 3.54, 16.717], [3.98, 4.497, 8.143], [5.157, 0.792, 7.496], [2.441, 5.253, 9.982], [8.186, 10.161, 11.529], [3.073, 0.606, 10.974], [7.414, 4.981, 6.602], [8.152, 8.929, 10.497], [9.478, 8.083, 10.88], [7.765, 4.675, 19.785], [9.842, 3.0, 16.156], [7.571, 9.935, 19.939], [0.363, 0.942, 17.256], [9.238, 8.536, 20.241], [9.615, 5.778, 19.473], [4.329, 6.711, 19.188], [9.61, 6.017, 16.663], [4.126, 1.416, 18.365], [5.464, 0.711, 16.06], [2.397, 9.596, 23.882], [5.92, 4.23, 20.486], [2.395, 2.912, 22.357], [2.204, 1.924, 17.776], [5.894, 8.16, 22.362], [9.121, 7.439, 18.249], [4.145, 6.757, 21.876], [5.712, 8.333, 16.16], [9.396, 9.592, 23.887], [7.644, 9.279, 22.07], [2.394, 1.535, 23.829], [9.354, 3.3, 20.244], [2.649, 0.968, 16.024], [4.147, 0.246, 23.454], [2.513, 7.584, 18.574], [9.381, 2.107, 18.173], [2.395, 6.786, 23.832], [0.645, 9.279, 22.067], [0.648, 6.758, 21.875], [9.312, 8.522, 16.429], [0.645, 4.029, 22.064], [5.895, 2.912, 22.357], [7.646, 0.245, 23.455], [2.393, 4.344, 23.883], [7.643, 6.759, 21.876], [7.846, 1.07, 17.266], [4.144, 1.508, 21.873], [7.646, 5.495, 23.455], [0.648, 1.507, 21.871], [9.395, 2.911, 22.356], [7.619, 3.346, 18.326], [5.896, 4.34, 23.886], [5.857, 8.781, 20.242], [4.145, 5.496, 23.458], [7.646, 1.507, 21.872], [5.76, 7.548, 18.076], [0.646, 5.495, 23.454], [9.396, 6.782, 23.83], [0.551, 9.827, 19.882], [4.146, 4.03, 22.069], [0.666, 3.216, 18.413], [9.395, 8.161, 22.361], [2.409, 8.699, 20.296], [4.148, 9.282, 22.065], [9.395, 1.531, 23.825], [4.674, 4.087, 18.347], [2.396, 8.162, 22.36], [4.182, 10.422, 19.758], [0.646, 0.246, 23.453], [4.093, 9.108, 18.211], [4.039, 4.866, 20.002], [7.496, 8.865, 18.216], [5.895, 9.59, 23.891], [2.036, 5.762, 19.198], [9.396, 4.342, 23.884], [2.492, 3.501, 20.331], [6.039, 1.983, 17.642], [3.789, 4.92, 14.929], [0.647, 4.49, 19.897], [5.896, 1.53, 23.824], [7.646, 4.03, 22.067], [5.892, 6.781, 23.832], [5.158, 6.796, 14.533], [1.372, 9.682, 14.498], [7.505, 9.788, 15.933], [7.292, 6.335, 18.618], [7.052, 9.191, 13.867], [0.831, 5.324, 14.938], [2.108, 0.55, 19.442], [0.453, 7.649, 15.423], [8.715, 4.443, 14.222], [8.859, 0.492, 14.108], [4.248, 2.3, 14.816], [1.957, 2.771, 14.157], [9.763, 4.628, 15.609], [3.727, 9.558, 16.019], [2.32, 7.812, 16.583], [6.127, 0.779, 19.511], [2.225, 4.485, 14.223], [3.497, 8.302, 13.97], [0.402, 1.202, 15.055], [0.548, 8.352, 18.516], [9.393, 0.537, 19.56]]}, "structure_after_r2SCAN": {"cell_angstrom": [10.5, 10.5, 29.0], "elements": "Si Si O O O Si O Si Si O O Si O O Si O O O O O O Si O O Si Si Si Si O O O Si O O O O Si O Si O O O O O Si O O O Si O O Si O Si O O Si O O O Si O Si O O O O O Si O Si O Hf O Hf O O O O O O O O O Hf Hf Hf Hf O O O O O O O Hf Hf Hf O O O O O Hf Hf O O O O Hf O Hf O O O Hf O Hf Hf O Hf O O Hf O O O O Hf Hf Hf O Hf O O O O O Hf O Hf O O O Ho O Ho O O O O Ho O O Ho O Ge Ho O O Ge O Ho O O", "tags": "110100111011100001001011010000100110001000000011011111000101111100111011111111111121212121222112112221222221222212122122121212212121112121111222111111111111111111111", "positions_angstrom": [[7.999, 5.447, 12.962], [5.781, 7.555, 9.438], [6.332, 1.3, 5.109], [2.319, 5.358, 12.592], [5.314, 8.679, 8.317], [4.929, 1.329, 5.963], [4.075, 1.667, 11.551], [8.049, 3.425, 10.455], [2.089, 8.956, 13.149], [9.841, 3.925, 6.836], [4.873, 5.987, 16.514], [7.6, 10.526, 12.961], [9.323, 2.369, 10.676], [1.359, 10.039, 5.356], [8.41, 9.022, 7.303], [3.289, 8.158, 5.536], [5.456, 6.79, 6.332], [8.171, 4.668, 11.52], [3.045, 9.826, 7.549], [9.927, 9.384, 6.874], [4.532, 6.65, 9.94], [8.284, 3.799, 7.298], [1.527, 1.19, 10.516], [5.317, 3.344, 15.978], [10.483, 0.13, 6.001], [10.17, 7.177, 11.894], [7.74, 1.018, 5.883], [6.879, 6.454, 7.027], [4.402, 2.863, 6.043], [0.426, 1.409, 6.871], [0.931, 7.875, 12.676], [3.821, 6.833, 6.315], [3.861, 0.31, 5.273], [5.141, 3.339, 13.049], [6.59, 6.106, 13.223], [8.003, 7.577, 6.698], [0.567, 2.962, 7.262], [3.082, 6.84, 7.793], [0.442, 2.422, 10.371], [7.867, 2.301, 6.87], [8.279, 9.181, 8.895], [9.19, 0.723, 5.13], [6.716, 6.516, 8.646], [3.444, 5.372, 5.689], [4.472, 10.071, 8.322], [1.948, 3.514, 6.688], [6.365, 1.1, 12.798], [3.933, 10.414, 9.798], [2.856, 9.693, 5.918], [1.016, 3.524, 11.39], [6.596, 2.718, 10.741], [3.513, 5.818, 8.976], [6.628, 8.218, 10.638], [5.595, 2.274, 11.974], [8.104, 3.951, 8.89], [0.556, 2.949, 8.88], [3.469, 4.04, 6.638], [0.234, 5.979, 11.015], [7.447, 10.14, 6.665], [9.204, 6.635, 13.078], [4.176, 4.458, 16.496], [2.592, 9.975, 12.021], [1.515, 5.033, 11.235], [2.751, 3.529, 16.489], [3.98, 4.497, 8.143], [5.157, 0.792, 7.496], [2.369, 5.276, 9.92], [8.088, 10.283, 11.403], [3.013, 0.614, 10.936], [7.414, 4.981, 6.602], [8.073, 8.975, 10.481], [9.37, 8.127, 10.916], [7.535, 4.646, 19.522], [9.684, 2.938, 15.95], [7.365, 9.924, 19.68], [0.181, 0.889, 17.088], [9.023, 8.527, 19.996], [9.39, 5.757, 19.258], [4.115, 6.693, 18.95], [9.483, 5.979, 16.512], [3.932, 1.406, 18.151], [5.256, 0.676, 15.842], [2.164, 9.62, 23.629], [5.695, 4.169, 20.226], [2.162, 2.936, 22.104], [2.02, 1.921, 17.583], [5.662, 8.185, 22.109], [8.916, 7.41, 18.028], [3.913, 6.782, 21.623], [5.525, 8.332, 15.94], [9.164, 9.616, 23.634], [7.412, 9.304, 21.817], [2.162, 1.56, 23.576], [9.127, 3.281, 19.99], [2.468, 0.952, 15.844], [3.915, 0.271, 23.201], [2.304, 7.557, 18.341], [9.174, 2.078, 17.951], [2.163, 6.811, 23.579], [0.413, 9.304, 21.814], [0.416, 6.783, 21.622], [9.108, 8.461, 16.196], [0.412, 4.054, 21.811], [5.663, 2.937, 22.104], [7.414, 0.27, 23.202], [2.16, 4.369, 23.63], [7.411, 6.784, 21.623], [7.644, 1.008, 17.082], [3.912, 1.533, 21.62], [7.413, 5.52, 23.202], [0.415, 1.532, 21.618], [9.163, 2.936, 22.103], [7.407, 3.328, 18.062], [5.664, 4.365, 23.633], [5.633, 8.772, 19.998], [3.912, 5.52, 23.205], [7.414, 1.532, 21.619], [5.556, 7.528, 17.847], [0.414, 5.52, 23.202], [9.163, 6.807, 23.577], [0.342, 9.819, 19.612], [3.913, 4.054, 21.816], [0.455, 3.203, 18.176], [9.163, 8.186, 22.108], [2.184, 8.683, 20.052], [3.916, 9.306, 21.812], [9.163, 1.556, 23.572], [4.436, 4.08, 18.113], [2.164, 8.187, 22.107], [3.974, 10.4, 19.534], [0.414, 0.271, 23.2], [3.878, 9.09, 17.975], [3.812, 4.856, 19.753], [7.289, 8.839, 17.975], [5.662, 9.614, 23.638], [1.818, 5.746, 18.975], [9.164, 4.367, 23.631], [2.266, 3.477, 20.074], [5.837, 1.94, 17.413], [3.629, 4.942, 14.791], [0.423, 4.474, 19.651], [5.664, 1.554, 23.571], [7.414, 4.054, 21.814], [5.66, 6.806, 23.579], [4.994, 6.776, 14.385], [1.247, 9.636, 14.367], [7.33, 9.738, 15.748], [7.084, 6.311, 18.386], [6.972, 9.236, 13.675], [0.662, 5.276, 14.778], [1.917, 0.54, 19.24], [0.266, 7.591, 15.226], [8.456, 4.451, 14.165], [8.796, 0.518, 13.986], [4.09, 2.246, 14.608], [1.841, 2.738, 13.977], [9.61, 4.586, 15.461], [3.543, 9.543, 15.825], [2.133, 7.762, 16.36], [5.915, 0.761, 19.293], [2.076, 4.452, 14.096], [3.396, 8.289, 13.839], [0.286, 1.161, 14.901], [0.34, 8.332, 18.271], [9.176, 0.521, 19.354]]}, "notes_on_the_results": {"known_limit": "Where our DFT code holds a lanthanide's 4f shell in the core, it uses pslibrary's PAW files with an added f projector. That projector was set by agreement with VASP, so a repeat in VASP isn't wholly independent. "}, "run_times": ["melt and quench of 2 cells with the learned potential PET-MAD, 64 runs (165 atoms): 2,125 to 6,753 s each on 4 vCPUs (AMD EPYC, Intel Xeon).", "r²SCAN relaxation in our DFT code, 128 runs (165 atoms): 125 to 867 s each on 16 vCPUs (AMD EPYC, Intel Xeon).", "HSE06 single point in our DFT code, 4 runs (165 atoms): 452 to 1,089 s each on 16 vCPUs (AMD EPYC, Intel Xeon)."]}